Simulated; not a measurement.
{"formula": "La7Ru2Ag2", "space_group": "Cmmm", "property": "electric field gradients and quadrupole couplings", "method": {"name": "r²SCAN", "program": "dft", "known_error": "In our tests on 74 crystals, 83 quadrupole couplings of various elements lay typically 10% from the measured ones, and within 25% four times in five, though small ones can be far off."}, "notes": ["The gradients are for atoms at rest. Vzz is the tensor's principal value of largest size. A coupling is the size of eQVzz/h, for the isotope's tabulated quadrupole moment Q (Stone, IAEA, INDC(NDS)-0833, 2021). A site's number counts its element's sites in the structure's order."], "caution": "Some of these results are doubtful; see the notes after them.", "values": {"sites": {"La1": {"Vzz_1e21_V_per_m2": -7.12, "asymmetry": 0.23, "Vzz_axis": "along b (towards a neighbouring Ru)", "isotope": "139La", "quadrupole_coupling_size_MHz": 35.5, "highest_NQR_line_MHz": 7.56}, "La2": {"Vzz_1e21_V_per_m2": -6.4, "asymmetry": 0.91, "Vzz_axis": "along a", "isotope": "139La", "quadrupole_coupling_size_MHz": 31.9, "highest_NQR_line_MHz": 6.22}, "La3": {"Vzz_1e21_V_per_m2": -6.9, "asymmetry": 0.14, "Vzz_axis": "at 77° to its shortest bond (to Ru)", "isotope": "139La", "quadrupole_coupling_size_MHz": 34.4, "highest_NQR_line_MHz": 7.35}, "Ru": {"Vzz_1e21_V_per_m2": -8.05, "asymmetry": 0.42, "isotope": "101Ru", "quadrupole_coupling_size_MHz": 89.5, "highest_NQR_line_MHz": 26.0}, "Ag": {"Vzz_1e21_V_per_m2": 2.27, "asymmetry": 0.75}}}, "structure": {"cell": {"a": 8.079, "b": 11.727, "c": 7.165}, "sites": [["La", "2a", 0, 0, 0], ["La", "4l", 0, 0.5, 0.2489], ["La", "8m", 0.25, 0.25, 0.2567], ["Ru", "4i", 0, 0.2993, 0], ["Ag", "4h", 0.1672, 0, 0.5]], "relaxed_in": "r²SCAN", "starting_structure": "a calculated one from the Alexandria database"}, "ground_state": {"method": "r²SCAN", "program": "dft", "energy_above_hull_meV_per_atom": 101, "magnetic_order": "none"}, "notes_on_the_results": {"notes": ["At Ru and Ag, a coarser mesh of k-points may change the gradient by up to a quarter, or by 0.04 × 10²¹ V/m² where it is small.", "Where the asymmetry is near 1, Vzz's sign and axis say little."]}, "run_times": {"this_property": ["r²SCAN single point with electric field gradients, 2 runs (11 atoms): 15 s (288 k-points) and 25 s (576 k-points) on 16 vCPUs (Intel Xeon)."]}}